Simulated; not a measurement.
{"formula": "KCuGa2Cl8", "space_group": "P-3", "property": "band gap", "method": {"name": "HSE06, without phonons or spin–orbit coupling, but for the values that name the coupling", "program": "dft", "known_error": "In our tests on 80 compounds of Cu or Ag, HSE06 missed the measured gap by 0.35 eV on average, and was usually too narrow."}, "notes": ["The remaining notes are on the crystal's structure and ground state.", "r²SCAN binds monovalent Cu in halides too weakly against divalent Cu and the metal, by 0.3 to 0.5 eV for each Cu atom in our tests against measurement. So it makes the real CuCl, CuBr and CuI unstable, and halides with less Cu too stable."], "values": {"band_gap_eV": 3.62, "gap_type": "indirect, but nearly direct", "valence_top_at": "M", "conduction_bottom_at": "Γ", "least_direct_gap_eV": 3.64, "least_direct_gap_at": "Γ", "band_gap_with_spin_orbit_eV": 3.6}, "structure": {"cell": {"a": 6.203, "c": 8.775}, "sites": [["K", "1a", 0, 0, 0], ["Cu", "1b", 0, 0, 0.5], ["Ga", "2d", "1/3", "2/3", 0.2556], ["Cl", "2d", "1/3", "2/3", 0.0066], ["Cl", "6g", 0.0015, 0.3238, 0.3296]], "relaxed_in": "r²SCAN+rVV10", "starting_structure": "a calculated one from the Alexandria database"}, "ground_state": {"method": "r²SCAN+rVV10", "program": "dft", "energy_above_hull_meV_per_atom": 28, "band_gap_eV": 2.09, "magnetic_order": "none"}, "notes_on_the_results": {"notes": ["The gap with spin–orbit coupling is HSE06's, less the 0.02 eV that the coupling takes from the gap in r²SCAN on this structure."]}, "run_times": {"this_property": ["HSE06 single point with band energies (12 atoms, 36 k-points, bands at 2 k-points): 22 s on 16 vCPUs (Intel Xeon).", "r²SCAN single point, 2 runs (12 atoms): 11 s (36 k-points) and 15 s (144 k-points) on 4 vCPUs (Intel Xeon).", "r²SCAN single point with band energies, 2 runs (12 atoms, 36 k-points): 11 s (bands at 10 k-points) and 20 s (bands at 38 k-points) on 4 vCPUs (Intel Xeon).", "r²SCAN+SOC single point with band energies (12 atoms, 36 k-points, with a search for the band edges over many further k-points): 20 s on 16 vCPUs (Intel Xeon).", "Together these used 15 vCPU-minutes.", "Of these, the runs added for a study of the band edges with spin–orbit coupling (methods run: r²SCAN, r²SCAN+SOC) used 9.1 vCPU-minutes.", "A calculation may also rest on runs that weren't added for it."]}}